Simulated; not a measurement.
{"formula": "Nd3Cu4Sn4", "space_group": "Immm", "property": "optical response and colour of a metal", "method": {"name": "r²SCAN", "program": "our DFT code", "known_error": "In our tests on 21 metals, its reflectance near 633 nm missed the measured one by 4 percentage points in the median, but by 19 to 28 in copper, TiN and AuAl₂, and in an earlier test by 38 in VN."}, "notes": ["The spectrum is that of independent particles, without local fields or spin–orbit coupling. The free electrons' damping isn't calculated, but taken as 0.1 eV. The transitions between bands are smeared by 0.1 eV, and their lifetimes, which would smooth peaks and dips, are left out.", "A reflectance is a flat surface's at normal incidence, and the colour is that of its mirror reflection in daylight. They and ε are means over polarisations. The film is free-standing and has that mean ε, and the sunlight is AM1.5G. The sphere is far smaller than the wavelength, and a value for a range is a mean over photon energy. The dip is the lowest clear local minimum from 390 to 750 nm, and its place is only rough.", "r²SCAN puts the filled d bands of Cu too high, so any transitions from them begin too low, in a true metal by some tenths of an eV. The 4f electrons of Nd are held in the core, so every transition from or to them is missing.", "The lowest plasmon is taken as the first energy at which ε₁ rises through zero with an ε₂ under 2, or under 5 if that zero is sharp. The strongest peak of energy loss can lie far higher. Over 8 eV ε₁ often grazes zero, so the plasmon can be many eV wide, and another zero could have counted. Its energy hasn't been tested against measurement.", "The remaining notes are on the crystal's structure and ground state.", "Nd is calculated as trivalent, with its 4f electrons held in the core, so their moment and levels are left out. Its PAW file is pslibrary's, regenerated with an added f projector that was set by agreement with VASP.", "The ground state's values with spin–orbit coupling are our DFT code's without it, plus the changes that VASP finds in r²SCAN, since our DFT code can't add it with our PAW files that hold 4f electrons in the core."], "values": {"unscreened_plasma_energy_of_free_electrons_eV": 2.98, "least_unscreened_plasma_energy_over_polarisations_eV": 2.44, "polarisation_of_plasmon_and_onset": "along a", "lowest_plasmon_eV": 13.79, "interband_onset_eV": null, "reflectance_percent": {"450 nm": 49, "550 nm": 48, "633 nm": 47, "650 nm": 47}, "permittivity_at_633_nm": {"ε1": 7.6, "ε2": 18}, "dip_in_reflectance": {"wavelength_nm": 630, "reflectance_percent": 47}, "interband_ε2": {"0.5 eV": 29, "0.75 eV": 22, "1 eV": 19, "1.25 eV": 26, "1.5 eV": 22, "2 eV": 18, "3 eV": 17, "5 eV": 8.9}, "colour_CIELAB": {"L*": 75, "a*": -1, "b*": -1, "C*": 1}, "sunlight_absorbed_by_an_opaque_piece_percent": 50, "daylight_through_a_10_nm_film_percent": 24, "width_of_hyperbolic_range_eV": 0.0, "absorption_of_a_small_sphere_in_water_um2_per_um3": {"400 to 700 nm": 12, "700 to 1350 nm": 5.0}, "mean_interband_ε2_from_800_to_2500_nm": 22}, "structure": {"cell": {"a": 4.563, "b": 7.005, "c": 15.002}, "sites": [["Nd", "2a", 0, 0, 0], ["Nd", "4j", 0.5, 0, 0.3661], ["Cu", "8l", 0, 0.3182, 0.3325], ["Sn", "4h", 0, 0.1998, 0.5], ["Sn", "4i", 0, 0, 0.2162]], "relaxed_in": "r²SCAN", "starting_structure": "a calculated one from the Materials Project"}, "ground_state": {"method": "r²SCAN", "program": "our DFT code", "energy_above_hull_meV_per_atom": 0, "magnetic_order_without_4f_moments": "none"}, "notes_on_the_results": {"notes": ["The free electrons' plasma energy is 2.98 eV (3.6 along a, 2.7 along b and 2.4 along c). The plasmon is given for light polarised along a, where the crystal conducts best. That polarisation's ε₁ first rises through zero at 0.79 eV, but with an ε₂ of 21 that is too damped to count as a plasmon. The lowest zero that is sharp, or has little loss, is the plasmon at 13.79 eV.", "Up to 8 eV, the mean ε₂ of the transitions between bands has a local peak of 25 at 1.3 eV. For light polarised along a, the ε₂ of the transitions between bands is already over 1 at 0.3 eV, the lowest energy that is looked at, so no onset is given. A clear window, in which it stays under 1 just above the plasmon, is looked for only where the plasmon lies under 5 eV.", "At 633 nm, depending on the polarisation, it reflects 44% along a, 47% along b and 49% along c, a contrast of 5 points.", "The absorption of a small sphere of it in water has no strong, clear peak between 0.5 and 5 eV, but rises to 61 μm² per μm³ by 5 eV. The sphere's plasmon needs ε₁ near −3.5 and a small ε₂.", "From 2.92 eV to 3.86 eV, ε₁ is negative for one polarisation and positive for another, and that is the widest of several such stretches. But to count as hyperbolic it has to be larger in size than ε₂ in both, and no such range is 0.05 eV wide. Within that stretch it comes nearest at 3.25 eV, where ε is 1.8 + 17i along a, −2.2 + 16i along b and 1.9 + 15i along c."]}, "run_times": {"this_property": ["Our DFT code, r²SCAN single point with independent-particle optics (11 atoms, 240 k-points, 83 empty bands): 49 min on 4 vCPUs (AMD EPYC)."]}}